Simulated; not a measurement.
{"formula": "Pr3AsS5Cl2", "space_group": "Cc", "property": "surface energy and band edges", "of": {"face": "(2 0 -1)", "terminations": ["half a plane of S2Cl2, with Pr at 0.97 Å beneath it as cut", "S, with half a plane of S2Cl2 at 0.61 Å, S at 1.20 Å and PrAs at 1.63 Å beneath it as cut"]}, "method": {"name": "r²SCAN on a slab", "program": "our DFT code"}, "notes": ["The cut isn't flat, but goes round some atoms.", "The slab's two sides differ, so its energy and stress are their means, and any pair of numbers is in the order of the terminations.", "The slab is bare and stoichiometric. A learned potential (PET-OMat) chose its cut.", "The remaining notes are on the crystal's structure and ground state.", "Pr is calculated as trivalent, with its 4f electrons held in the core, so their moment and levels are left out. Its PAW file is pslibrary's, regenerated with an added f projector that was set by agreement with VASP.", "The gap in r²SCAN is usually too narrow, but the 4f levels that are left out, above all Pr's and Tb's, can really lie inside a wide gap, and make the real one narrower still."], "caution": "Some of these results are doubtful; see the notes after them.", "structure": {"cell": {"a": 22.158, "b": 6.982, "c": 7.1, "beta": 98.95}, "sites": [["Pr", "4a", 0, 0.2025, 0], ["Pr", "4a", 0.1533, 0.208, 0.6494], ["Pr", "4a", 0.2997, 0.2105, 0.1339], ["As", "4a", 0.4536, 0.1902, 0.9435], ["S", "4a", 0.0304, 0.4235, 0.6646], ["S", "4a", 0.0736, 0.0546, 0.3287], ["S", "4a", 0.2295, 0.0553, 0.3947], ["S", "4a", 0.3864, 0.0499, 0.4705], ["S", "4a", 0.4187, 0.4164, 0.1294], ["Cl", "4a", 0.1606, 0.3925, 0.0153], ["Cl", "4a", 0.2845, 0.3993, 0.7682]], "relaxed_in": "r²SCAN", "starting_structure": "a calculated one from the Materials Project", "slab": {"atoms": 66, "thickness_A": 19.1, "surface_cell": {"a": 6.98, "b": 12.68, "gamma": 74.0}}}, "values": {"mean_surface_energy_J_per_m2": null, "ionisation_energy_eV": null, "electron_affinity_eV": null}, "ground_state": {"method": "r²SCAN", "program": "our DFT code", "energy_above_hull_meV_per_atom": 0, "magnetic_order_without_4f_moments": "none"}, "notes_on_the_results": {"notes": ["As cut, the slab has an electric field inside, from a polar cut or from charge that passes between its sides, and it wasn't relaxed. Another termination of this face needn't have one. Such a field tilts a slab's levels, and makes its energy depend on its thickness. So its figures are unreliable, and none is given as a value.", "The cut breaks 9.4 Pr–S (2.81 to 3.06 Å), 2.3 Pr–Cl (2.92 to 2.96 Å) and 1.2 Pr–As (3.54 Å) bonds per nm², besides 1.2 Pr–Cl (3.78 Å) contacts, for the two new faces together."], "on_the_method": {"known_error": "None applies, since it gives no value."}}, "run_times": {"this_property": ["The learned potential PET-OMat, first guess at the structure, which DFT may not use (22 atoms): 10 s on 4 vCPUs (Intel Xeon).", "The learned potential PET-OMat, screening and relaxations of candidate slabs, 6 runs (at most 128 atoms): from 71 s (1 face) to 7.3 min (14 faces) on 16 vCPUs (AMD EPYC), summing to 17 min.", "Our DFT code, r²SCAN single point, 29 runs: from 22 s (44 atoms, 16 k-points) to 9.1 min (132 atoms, 20 k-points, cell with vacuum) on 16 vCPUs (AMD EPYC), summing to 54 min.", "Our DFT code, r²SCAN single point, 6 runs (22 atoms): from 23 s to 34 s (both of those: 24 k-points) on 4 vCPUs (AMD EPYC), summing to 2.8 min.", "Our DFT code, r²SCAN relaxation in a fixed cell, 4 runs (3 k-points, cell with vacuum): from 57 s (66 atoms, 6 steps) to 2.0 min (110 atoms, 9 steps) on 16 vCPUs (AMD EPYC), summing to 5.8 min.", "Our DFT code, r²SCAN single point with band energies, 2 runs (110 atoms, 3 k-points, bands at 11 k-points, cell with vacuum): 2.7 to 3.0 min each on 16 vCPUs (AMD EPYC).", "Our DFT code, r²SCAN single point with band energies, 2 runs (22 atoms, bands at 1 k-point): 19 s (15 k-points) and 21 s (25 k-points) on 4 vCPUs (AMD EPYC).", "Our DFT code, HSE06 single point with band energies (22 atoms, 25 k-points, bands at 3 k-points): 4.2 min on 32 vCPUs (AMD EPYC).", "Our DFT code, HSE06 single point, 2 runs (66 atoms, 2 k-points, cell with vacuum): 11 to 14 min each on 32 vCPUs (AMD EPYC).", "Together these used 38 vCPU-hours.", "These runs were for 12 cuts of its faces together."]}}